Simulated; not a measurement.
{"formula": "MgRh3Zn2", "space_group": "P4/mmm", "property": "Bader charges", "method": {"name": "r²SCAN, with Bader's analysis of the density", "program": "our DFT code", "known_error": "In our tests on over 100 crystals, our DFT code's and VASP's mean charges of an element differed by 0.01 e in the median, and by about 0.3 e at most, in perchlorates, where our DFT code's match a calculation with all the electrons."}, "notes": ["Sites are numbered by element in the order of the structure's list, and are given only where an element's atoms differ by 0.05 e or more.", "A Bader charge is not an oxidation state: in a salt it's usually smaller, and in an alloy it also counts how the atoms share the space.", "Our own script averages the atoms' charges, and gives any maximum of the density on a bond between two like atoms of a non-metal or metalloid to those atoms.", "Electrons between the atoms, as in an electride, count as an atom's unless the density has a maximum there."], "structure": {"cell": {"a": 3.024, "c": 9.041}, "sites": [["Mg", "1a", 0, 0, 0], ["Rh", "1d", 0.5, 0.5, 0.5], ["Rh", "2h", 0.5, 0.5, 0.1771], ["Zn", "2g", 0, 0, 0.3373]], "relaxed_in": "r²SCAN", "starting_structure": "a calculated one from the Alexandria database"}, "values": {"mean_charges_e": {"Mg": 1.59, "Rh": -0.82, "Zn": 0.44}, "charges_of_unlike_sites_e": {"Rh1": -0.46, "Rh2": -1.01}, "mean_basin_volumes_Å3": {"Mg": 5.0, "Rh": 18.8, "Zn": 10.7}}, "ground_state": {"method": "r²SCAN", "program": "our DFT code", "energy_above_hull_meV_per_atom": 5, "magnetic_order": "none"}, "run_times": {"this_property": ["Our DFT code, r²SCAN single point with Bader charges (6 atoms, 1,024 k-points): 15 s on 4 vCPUs (AMD EPYC)."]}}